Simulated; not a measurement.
{"formula": "BiCuF6", "space_group": "R-3", "property": "orbital make-up of the electronic states", "method": {"name": "r²SCAN+U (U = 3 eV on Cu), with Löwdin's projections of the states", "program": "our DFT code", "known_error": "In our tests on eleven compounds of Cr to Ni, VASP's U, which acts on other orbitals than our DFT code's, gave the d states 1 to 9 points more of the valence edge, in one made the lowest empty state another band's, and moved the d states' centre up by up to 0.4 eV and the anion's p down by up to 0.6 in the five where those were compared, while another choice of orbitals often changes a share by 10 to 60% of itself."}, "notes": ["Our DFT code projects the states on free atoms' orbitals, made orthogonal by Löwdin's method, and our own script averages over energy, so counts and shares are approximate.", "A shell's centre is the mean energy of the middle 80% of its filled states, over all its element's atoms, and its marks are the means around their 10% and 90% points. Its count includes its share of the bonds, so a formally empty shell has one too.", "What a shell has below the lowest energy that is counted, as in the 2s bands of N, O and F, is left out, so its count can be short.", "Energies are from the valence-band top, and states are counted down to −12 eV, or −17 for Bi 6s. A shell may have gaps between its marks, so its centre is a mean and needn't be a level. Weight in a distant band can pull a mark far out, and the centre too.", "The U lowers the filled states of the shell that it acts on and raises the empty ones, so these figures depend on its size.", "The shares of the highest filled and the lowest empty state are means over any states that are degenerate with them. Those within 0.3 eV can differ, since a flatter band nearby can outweigh that state.", "The rest of the states lies in shells that aren't named, such as most elements' outer s, or in no orbital, as between the atoms. Most metals' empty p shells aren't projected on, so their neighbours' counts and shares take in part of that weight.", "These states are calculated without spin–orbit coupling, which would split Bi 6p.", "The remaining notes are on the crystal's structure and ground state.", "In our tests on five chlorides and bromides, the gap in r²SCAN with a U was up to 1.5 eV too narrow. We have tested no fluoride, whose gap may be several eV too narrow.", "r²SCAN+U can choose the wrong magnetic order, or give one to a crystal that really has none.", "Where Cu is beyond divalent, the gap and the moments can be false: r²SCAN with a U gave both to LaCuO₃, whose films are paramagnetic metals (Wang et al., arXiv:2504.07369, 2025)."], "caution": "The crystal's structure or ground state is in some doubt; see the notes after the results.", "values": {"filled_shells": {"Bi 6s": {"electrons_per_atom": 1.8, "centre_eV": -7.15, "lower_mark_eV": -9.3, "upper_mark_eV": -0.4}, "Bi 6p": {"electrons_per_atom": 0.9, "centre_eV": -4.15, "lower_mark_eV": -5.9, "upper_mark_eV": -2.7}, "Cu 3d": {"electrons_per_atom": 8.7, "centre_eV": -5.41, "lower_mark_eV": -7.2, "upper_mark_eV": -2.4}, "F 2p": {"electrons_per_atom": 5.6, "centre_eV": -2.84, "lower_mark_eV": -5.3, "upper_mark_eV": -1.6}}, "shares_within_0.3_eV_of_the_valence_band_top_percent": {"F 2p": 69, "Bi 6s": 23, "Cu 3d": 6, "the rest": 2}, "shares_within_0.3_eV_of_the_conduction_band_bottom_percent": {"Cu 3d": 58, "F 2p": 36, "Bi 6p": 2, "Bi 6s": 2, "the rest": 3}, "shares_of_the_highest_filled_state_percent": {"F 2p": 70, "Bi 6s": 25, "Cu 3d": 4, "the rest": 1}, "shares_of_the_lowest_empty_state_percent": {"Cu 3d": 62, "F 2p": 32, "Bi 6p": 3, "the rest": 3}}, "structure": {"cell": {"a": 5.221, "c": 14.46}, "sites": [["Bi", "3a", 0, 0, 0], ["Cu", "3b", 0, 0, 0.5], ["F", "18f", 0.0372, 0.3744, 0.2431]], "relaxed_in": "r²SCAN+U (U = 3 eV on Cu)", "starting_structure": "a calculated one, made by putting other elements into a structure from the Materials Project or the Crystallography Open Database and relaxing it with the learned potential PET-OMat"}, "ground_state": {"method": "r²SCAN+U", "program": "our DFT code", "energy_above_hull_meV_per_atom": 33, "magnetic_order": "antiferromagnetic"}, "notes_on_the_results": {"notes": ["The remaining notes are on the crystal's structure and ground state.", "In its magnetic order, a distortion strains the crystal by up to 0.2%, which is averaged out in the structure that is given."]}, "run_times": {"this_property": ["Our DFT code, r²SCAN+U single point with density of states (16 atoms, 90 k-points, 1,008-point k-mesh for the density of states, spin-polarised): 52 s on 16 vCPUs (AMD EPYC)."]}}